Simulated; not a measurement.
{"formula": "ZnTiO3", "space_group": "Cmc2_1", "property": "electronic permittivity and Born charges", "method": {"name": "HSE06 perturbation theory, with the ions held, on the structure from r²SCAN", "program": "dft", "known_error": "In our tests of HSE06 on 19 crystals without moments, the electronic permittivity was typically 2% from the measured one, and at worst 35% too low."}, "notes": ["The indices and the reflectance, at normal incidence, hold well below the gap and above the vibrations, and the polarisability is by Clausius and Mossotti's relation. A single permittivity is a mean over directions, and the single index and the reflectance follow from the mean electronic permittivity. The principal indices are listed lowest first, and the birefringence is their spread.", "Tensors have x along a and y in the plane of a and b, and a Born tensor is that of the atom at its site's listed position, with a row for each direction of the field. An element's sites are numbered in the structure's order.", "The structure's stability wasn't tested in HSE06.", "The remaining notes are on the crystal's structure and ground state.", "The gap in r²SCAN is typically 20 to 30% too narrow, by our tests."], "structure": {"cell": {"a": 3.02, "b": 13.706, "c": 5.093}, "sites": [["Zn", "4a", 0, 0.0455, 0], ["Ti", "4a", 0, 0.3268, 0.0194], ["O", "4a", 0, 0.0964, 0.3496], ["O", "4a", 0, 0.2448, 0.6625], ["O", "4a", 0, 0.4193, 0.2816]], "relaxed_in": "r²SCAN", "starting_structure": "a calculated one from the Alexandria database"}, "values": {"electronic_permittivity": 4.88, "refractive_index": 2.21, "principal_refractive_indices": [2.16, 2.17, 2.296], "birefringence": 0.135, "reflectance_below_the_gap": 0.142, "electronic_polarisability_Å3_per_formula_unit": 7.1, "electronic_permittivity_tensor": [[5.27, 0, 0], [0, 4.67, 0], [0, 0, 4.71]], "born_charges_e": [{"site": "Zn", "mean": 2.4, "tensor": [[2.08, 0, 0], [0, 2.6, -0.03], [0, -0.08, 2.54]]}, {"site": "Ti", "mean": 5.46, "tensor": [[6.65, 0, 0], [0, 4.85, 1.05], [0, 0.38, 4.9]]}, {"site": "O1", "mean": -2.61, "tensor": [[-3.0, 0, 0], [0, -2.52, -0.44], [0, -0.92, -2.31]]}, {"site": "O2", "mean": -2.87, "tensor": [[-3.76, 0, 0], [0, -2.36, -1.35], [0, -1.14, -2.48]]}, {"site": "O3", "mean": -2.39, "tensor": [[-1.97, 0, 0], [0, -2.56, -1.13], [0, -1.16, -2.65]]}]}, "ground_state": {"method": "r²SCAN", "program": "dft", "energy_above_hull_meV_per_atom": 69, "magnetic_order": "none"}, "notes_on_the_results": {"notes": ["The remaining notes are on the crystal's structure and ground state.", "Another structure of this formula, one from the Materials Project in space group R-3, lies 61 meV per atom below the crystal."]}, "run_times": {"this_property": ["HSE06 single point (10 atoms, 40 k-points): 14 s on 16 vCPUs (Intel Xeon).", "HSE06 DFPT permittivity and Born charges with their ground state (10 atoms, 40 k-points, further k-points of its own for the field's response): 45 s on 16 vCPUs (Intel Xeon).", "Together these used 16 vCPU-minutes."]}}